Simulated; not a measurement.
{"formula": "AlAsO3", "space_group": "R-3", "property": "electronic permittivity and Born charges", "method": {"name": "HSE06 perturbation theory, with the ions held, on the structure from r²SCAN+rVV10", "program": "dft", "known_error": "In our tests of HSE06 on 19 crystals without moments, the electronic permittivity was typically 2% from the measured one, and at worst 35% too low."}, "notes": ["The indices and the reflectance, at normal incidence, hold well below the gap and above the vibrations, and the polarisability is by Clausius and Mossotti's relation. A single permittivity is a mean over directions, and the single index and the reflectance follow from the mean electronic permittivity. The principal indices are listed lowest first, and the birefringence is their spread.", "Tensors have x along a and y in the plane of a and b, and a Born tensor is that of the atom at its site's listed position, with a row for each direction of the field.", "The structure's stability wasn't tested in HSE06.", "The remaining notes are on the crystal's structure and ground state.", "The gap in r²SCAN+rVV10 is typically 20 to 30% too narrow, by our tests."], "values": {"electronic_permittivity": 3.24, "refractive_index": 1.8, "principal_refractive_indices": [1.723, 1.839, 1.839], "birefringence": 0.115, "reflectance_below_the_gap": 0.082, "electronic_polarisability_Å3_per_formula_unit": 6.3, "electronic_permittivity_tensor": [[3.38, 0, 0], [0, 3.38, 0], [0, 0, 2.97]], "born_charges_e": [{"site": "Al", "mean": 3.11, "tensor": [[3.36, 0.02, 0], [-0.02, 3.36, 0], [0, 0, 2.61]]}, {"site": "As", "mean": 2.77, "tensor": [[2.96, -0.02, 0], [0.02, 2.96, 0], [0, 0, 2.4]]}, {"site": "O", "mean": -1.96, "tensor": [[-1.8, 0.55, -0.57], [0.54, -2.41, 1.07], [-0.29, 0.57, -1.67]]}]}, "structure": {"cell": {"a": 4.748, "c": 18.953}, "sites": [["Al", "6c", 0, 0, 0.1668], ["As", "6c", 0, 0, 0.4013], ["O", "18f", 0.0004, 0.3375, 0.5548]], "relaxed_in": "r²SCAN+rVV10", "starting_structure": "a calculated one from the Alexandria database"}, "ground_state": {"method": "r²SCAN+rVV10", "program": "dft", "energy_above_hull_meV_per_atom": 1, "magnetic_order": "none"}, "run_times": {"this_property": ["HSE06 single point (10 atoms, 25 k-points): 6 s on 16 vCPUs (AMD EPYC).", "HSE06 DFPT permittivity and Born charges with their ground state (10 atoms, 25 k-points, further k-points of its own for the field's response): 23 s on 16 vCPUs (AMD EPYC).", "Together these used 7.7 vCPU-minutes."]}}